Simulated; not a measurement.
{"property": "capture of carriers at a defect's level", "host": "crystalline InGaZnO₄, with Ga and Zn ordered in rows", "formula": "InGaZnO4", "space_group": "P2/m", "defect": "N on a site of O next to N on a site of O", "symbol": "N_O–N_O", "level": "(-1/-2)", "lies_on": "site 3 of O's 4 kinds (2 Ga and 2 Zn at a mean 2.03 Å in the crystal) and site 3 of O's 4 kinds (2 Ga and 2 Zn at a mean 2.03 Å in the crystal)", "series": ["Capture at the levels of N_O–N_O in crystalline InGaZnO₄, with Ga and Zn ordered in rows", "Capture at the (-1/-2) level of N_O in crystalline InGaZnO₄, with Ga and Zn ordered in rows, alone and with a neighbouring defect"], "method": "Every value is calculated by DFT, and not measured, in our plane-wave PAW DFT code. Each is under its method's name: the screened hybrid HSE06; DD-r²SCAN, which is r²SCAN with a share of 1/ε∞ = 0.247 of unscreened exact exchange; the middle-range hybrid HISS; or plain r²SCAN, whose gap is too narrow. The cell has 168 sites, on r²SCAN's lattice, with one mean-value k-point and smooth cutoffs centred on 510 eV (HSE06 and HISS) and 540 eV (DD-r²SCAN and r²SCAN). Each charge's start came from a search of many sites, shapes and spins in r²SCAN and HSE06, on an earlier build. HSE06 relaxed those starts. To find two states that a downhill path joins, one charge's structure is then given the other charge and relaxed. Each method relaxed both states at those spins, and followed each along the line through the minima, with closed shells kept unpolarised. Lower electronic states were searched for at both minima's structures, and not at the other points. The points take a looser SCF tolerance than the default, which moved a test's energy by under 0.2 meV. Where the carrier leaves its orbital on the defect, the difference of the two curves is extended as a straight line. Levels have Kumagai and Oba's correction (Phys. Rev. B 89, 195205), and count from that method's own band edges. The ions beyond the cell are added, as a second vibration that a point charge displaces, to the relaxation energies, Huang–Rhys factors, light, barriers and cross-sections. Cross-sections follow Alkauskas, Yan and Van de Walle (Phys. Rev. B 90, 075202), on each method's anharmonic curves. All take HSE06's electron–phonon coupling with the bands within 26 meV of the edge, uncorrected for the cell's charge, and a point charge's Sommerfeld factor at HSE06's harmonic mean mass. That analysis is by our own code. There is no spin–orbit coupling, dispersion term, vibrational entropy or narrowing of the gap by vibrations.", "lab_check": {"result": "This kind missed most of the marks that were set before it was compared with measurements. Only its levels passed. The figures are HSE06's, mostly for Si, Ge and GaN, and no gate oxide or silicon nitride was checked.", "levels": "Passed in HSE06 and DD-r²SCAN, and missed in the other two. 55 of 57 were found, and missed by 0.13 eV on average (10% of the gap), and by up to 0.67. DD-r²SCAN's missed by 0.13, HISS's by 0.18 and r²SCAN's by 0.28. Differences within a host missed by 0.14 eV, which is 90% of their mean size, though those over 0.2 eV had the right sign in 93% of pairs. The only three in oxides (Ga₂O₃ and ZnO) were all about 0.4 eV too shallow (34 to 71% of their depth). HSE06's gaps of GaN and AlN are 8% too narrow, and the other hybrids' 5 to 16% too wide. Oxides' gaps may be further off.", "relaxation_energies": "Missed. 20 were too large by 0.17 eV on average (53% of the measured mean), as an offset and not a factor, and the other hybrids' were larger still. In GaN about 0.07 eV of that comes from how the measured ones are defined. Changes within a host were good to 28%, and those over 0.1 eV had the right sign in 96% of pairs. Ten phonon energies were 37% too low, largely as they leave out the ions beyond the cell.", "light": "Missed. All 16 energies were too low, by 0.45 eV on average (17%; DD-r²SCAN's missed by 12% and HISS's by 11%) and by up to 1.3 in ZnO, though changes over 0.2 eV within a host all had the right sign. Ten widths in GaN were within 11% on average, but their order was unreliable.", "cross_sections": "Missed badly. 30 of 44 got a value. The 16 that release under three times their relaxation energy were off by a median factor of 10, and by up to 10⁵. The other 14 were off by a median factor of about 6,000, and by up to 10¹⁰ or more, nearly all too low, as were all 7 at attractive centres.", "barriers": "Missed. The cross-sections' own had a value for only 11, which missed by 0.02 eV on average, or as much as their size. Of the 16 classical barriers on the curves, 8 were under 0.1 eV, and the rest were 0.12 to 2.3 eV. So a high barrier or a small cross-section here doesn't show that the real capture is slow."}, "known_error": "A random sample, of 69 levels of 25 defects, was repeated in HSE06 in a cell about twice as large, at one k-point. In gaps over 2 eV the levels moved by 0.3% of the gap on average, the relaxation energies by 1.5% of their mean and the barriers by 5% of theirs. In narrower gaps those were 1.3%, 7% and 27%, the last mostly in a few cases. Cross-sections typically moved under twofold, but at worst by over 10⁵ (in Ge). By the later, fuller set of those repeats, about one in nine distances between the minima, and one in seven Huang–Rhys factors, moved by 10% or more. Searching 26 crossings in all coordinates changed their barriers by about 20% of their mean, and lowered 5 by over 0.1 eV. In a small cell, VASP's HSE06 repeated 172 sums of the two relaxation energies to 0.3% of their mean in the wider gaps, and to 0.5% in the narrower. In one more it ended in another electronic state, and was 55% higher. A barrier that rests on an extended curve is rough. Searching 61 defects again, with three times the random moves, found a lower state at 7 of their 183 stable charges (4%).", "definitions": "Q is the mass-weighted distance along the straight line from the higher charge's minimum (x = 0) to the lower's (x = 1). A charge's relaxation energy is its energy at the other's structure above its own minimum. Its phonon energy is from the cell's curvature along Q about that minimum, and its Huang–Rhys factor counts the phonons in its relaxation. A barrier on the curves is the least classical energy at which the two states meet, with the carrier at its band's edge. Tunnelling or a crossing off the line can make a real activation energy far lower, and a repulsive centre's field adds to it. Marcus's is (released − λ)²/4λ, for the mean relaxation energy λ, where the two are within twofold. A capture is inverted if it releases more than the final charge's relaxation energy. Light's energies are vertical ones, between the level and that band's edge. They're given where they lie in the gap and both charges keep the carrier on the defect, and don't show that it glows. A width is at half height, for a Gaussian. It takes one vibration along the line for all those in the cell, and so is narrower than they would give wherever soft and stiff ones both take part. A cross-section is for direct capture by many phonons alone, into one final structure, and is the coefficient over √(3kT/m), with the density-of-states mass. It leaves out capture through excited or hydrogen-like states, other vibrations, Auger capture and light, so a real one can be far larger. The carrier is taken to be in its band, though many oxides trap holes by themselves. A host's atom between the sites, with an empty site beside it, has sometimes just swung aside by about 1 Å, with its bonds whole. A small v is a vacancy.", "notes_with_values_in_HSE06_unless_they_name_another_method": ["Some of these results are doubtful; see the notes after them."], "band_gap_eV": {"HSE06": 3.02, "DD-r²SCAN": 4.08, "HISS": 4.04, "r²SCAN": 1.79}, "level_above_valence_band_eV": {"HSE06": 2.34, "DD-r²SCAN": 3.06, "HISS": 3.01, "r²SCAN": 1.49}, "distance_between_the_minima_u½Å": {"HSE06": 5.35, "DD-r²SCAN": 5.5, "HISS": 5.54, "r²SCAN": 4.81}, "longest_move_of_an_atom_Å": {"HSE06": 0.49, "DD-r²SCAN": 0.48, "HISS": 0.46, "r²SCAN": 0.46}, "part_of_each_relaxation_energy_from_ions_beyond_the_cell_eV": 0.26, "states": [{"charge": -1, "net_spin_μB": 1, "structure_in_HSE06": "One N lies on a 4-fold site of O, with 2 Ga at 1.91 to 1.94 Å and 2 Zn at 1.98 to 2.49 Å. One N lies on a 4-fold site of O, with 2 Ga at 1.86 to 1.87 Å and 2 Zn at 1.94 to 2.07 Å. Those two atoms are 3.31 Å apart.", "relaxation_energy_eV": {"HSE06": 1.03, "DD-r²SCAN": 1.22, "HISS": 1.33, "r²SCAN": 0.63}, "phonon_energy_meV": {"HSE06": 17, "DD-r²SCAN": 18, "HISS": 19, "r²SCAN": 15}, "Huang_Rhys_factor": {"HSE06": 48.0, "DD-r²SCAN": 57.0, "HISS": 61.0, "r²SCAN": 28.0}}, {"charge": -2, "net_spin_μB": 0, "structure_in_HSE06": "One N lies on a 4-fold site of O, with 2 Ga at 1.87 to 1.88 Å and 2 Zn at 1.95 to 2.05 Å. One N lies on a 4-fold site of O, with 2 Ga at 1.87 to 1.88 Å and 2 Zn at 1.95 to 2.05 Å. Those two atoms are 3.24 Å apart. Of the host's other atoms, these have drawn together: In–O from 3.38 to 2.40 Å.", "relaxation_energy_eV": {"HSE06": 1.32, "DD-r²SCAN": 1.41, "HISS": 1.47, "r²SCAN": 1.08}, "phonon_energy_meV": {"HSE06": 24, "DD-r²SCAN": 24, "HISS": 24, "r²SCAN": 23}, "Huang_Rhys_factor": {"HSE06": 49.0, "DD-r²SCAN": 52.0, "HISS": 55.0, "r²SCAN": 39.0}}], "electron_capture": {"reaction": "N_O–N_O(-1) + e⁻ → N_O–N_O(-2)", "centre": "repulsive", "energy_released_eV": {"HSE06": 0.68, "DD-r²SCAN": 1.02, "HISS": 1.03, "r²SCAN": 0.3}, "barrier_on_the_curves_eV": {"HSE06": 0.08, "DD-r²SCAN": 0.03, "HISS": 0.04}, "Marcus's_barrier_eV": {"HSE06": 0.05, "DD-r²SCAN": 0.02, "HISS": 0.02, "r²SCAN": 0.09}, "absorbed_light_that_frees_the_carrier_eV": {"HSE06": 1.71, "DD-r²SCAN": 2.24, "HISS": 2.36, "r²SCAN": 0.93}, "doubts_on_the_cross_section": "In DD-r²SCAN and HISS the curves cross close to the minimum at which the coupling was taken, where a coupling that is linear in the move vanishes, so the cross-section may be off tenfold or more, mostly by being too small.", "direct_multiphonon_cross_section_at_300_K_cm²": {"HSE06": 5.2e-18, "DD-r²SCAN": 1.1e-17, "HISS": 9.7e-18, "r²SCAN": 3.6e-18}, "its_range_among_the_hybrids_in_decades": 0.3, "in_HSE06": {"coupling_eV_per_u½Å": 0.03, "coupling_taken_at": "N_O–N_O(-1)", "Sommerfeld_factor_at_300_K": 0.041, "coefficient_at_300_K_cm³_per_s": 1.2e-10, "cross_section_cm²": {"150 K": 3.2e-19, "450 K": 1.6e-17}, "its_activation_energy_near_300_K_eV": 0.08}}, "hole_capture": {"reaction": "N_O–N_O(-2) + h⁺ → N_O–N_O(-1)", "centre": "attractive", "energy_released_eV": {"HSE06": 2.34, "DD-r²SCAN": 3.06, "HISS": 3.01, "r²SCAN": 1.49}, "barrier_rests_on_an_extended_curve_in": "HSE06, DD-r²SCAN and HISS", "Marcus's_barrier_eV": {"HSE06": 0.29, "DD-r²SCAN": 0.58, "HISS": 0.47, "r²SCAN": 0.12}, "emitted_light_eV": {"HSE06": 1.31, "DD-r²SCAN": 1.84, "HISS": 1.69, "r²SCAN": 0.86}, "its_width_at_0_K_eV": {"DD-r²SCAN": 0.4, "HISS": 0.42, "r²SCAN": 0.34}, "doubts_on_the_cross_section": "With the coupling at N_O–N_O(-2) instead, HSE06 gives 3.9e-20 cm², though that coupling may be another orbital's. An attractive centre often captures much faster through its hydrogen-like states.", "direct_multiphonon_cross_section_at_300_K_cm²": {"HSE06": 1.3e-18, "DD-r²SCAN": 8.8e-24, "HISS": 1.3e-21, "r²SCAN": 1.1e-16}, "its_range_among_the_hybrids_in_decades": 5.2, "in_HSE06": {"coupling_eV_per_u½Å": 0.021, "coupling_taken_at": "N_O–N_O(-1)", "Sommerfeld_factor_at_300_K": 35.0, "coefficient_at_300_K_cm³_per_s": 1e-11, "cross_section_cm²": {"150 K": 3e-19, "450 K": 6.9e-18}, "its_activation_energy_near_300_K_eV": 0.09}}, "agreement_between_methods": {"the_level_lies": {"in the gap's upper half": "HSE06, DD-r²SCAN, HISS and r²SCAN"}, "the_lower_barrier_on_the_curves_is": {"the electron's": "HSE06, DD-r²SCAN, HISS and r²SCAN"}, "the_electron's_capture_is": {"not inverted": "HSE06, DD-r²SCAN, HISS and r²SCAN"}, "the_hole's_capture_is": {"inverted": "HSE06, DD-r²SCAN, HISS and r²SCAN"}, "range_of_λ_among_the_hybrids_as_percent_of_its_mean": 17}, "atoms_in_HSE06": {"orbital_that_takes_the_carrier": "By Löwdin's projections at x = 0.4 and one k-point, which can make like atoms differ, it has 68% on N1 (mostly p), and 1% on the half of the atoms that is furthest from the defect.", "bonds_and_near_distances_that_change_most_Å_from_-1_to_-2": ["In1–O3 3.177 → 2.397", "Ga2–O3 2.348 → 2.902", "Zn4–N1 2.487 → 2.047", "In1–O5 2.254 → 2.416", "Ga3–O1 2.194 → 2.321", "Zn4–O4 1.961 → 2.088"], "columns": "atom | place at x = 0, in Å from the defect's middle | move to x = 1, in Å | moments at x = 0 and 1, in μB | Bader charges likewise", "nearest_atoms": ["N1 | -0.84 1.43 -0.09 | 0.01 -0.02 0.22 | 0.73 0.00 | -1.21 -1.64", "N2 | 0.84 -1.43 0.09 | -0.04 0.03 0.03 | 0.00 0.00 | -1.64 -1.64", "Ga1 | 0.86 -3.25 -0.27 | -0.01 0.02 0.04 | 0.00 0.00 | 1.89 1.89", "Ga2 | -0.74 -0.50 -0.27 | 0.02 0.10 -0.08 | 0.02 0.00 | 1.84 1.80", "Ga3 | -2.47 2.41 -0.25 | 0.07 -0.04 0.02 | 0.02 0.00 | 1.93 1.89", "Zn1 | 2.46 -0.46 -0.30 | -0.01 0.01 0.03 | 0.00 0.00 | 1.29 1.28", "Zn2 | 0.88 2.39 -0.29 | -0.05 -0.03 0.01 | 0.03 0.00 | 1.31 1.28", "Zn3 | 0.88 -1.38 2.16 | -0.01 0.00 0.01 | 0.00 0.00 | 1.33 1.32", "Zn4 | -0.76 1.51 2.39 | -0.02 -0.04 -0.21 | 0.04 0.00 | 1.34 1.32", "O1 | -2.46 2.40 1.95 | -0.09 0.04 0.14 | 0.03 0.00 | -1.33 -1.35", "O2 | 0.83 -3.38 2.12 | 0.00 -0.02 -0.06 | 0.00 0.00 | -1.35 -1.35", "O3 | -0.88 -0.38 2.07 | 0.00 -0.11 0.47 | 0.04 0.00 | -1.33 -1.35", "O4 | -0.73 1.53 4.35 | 0.01 0.07 -0.09 | 0.00 0.00 | -1.31 -1.30", "In1 | -0.76 -0.43 5.25 | -0.03 -0.01 -0.30 | 0.00 0.00 | 1.98 1.98", "O5 | 0.91 0.53 6.42 | -0.01 0.01 -0.05 | 0.00 0.00 | -1.34 -1.34"]}, "curves_in_HSE06": {"columns": "x | Q in u½Å | the cell's energy in eV above its own minimum, of N_O–N_O(-1) | of N_O–N_O(-2). Brackets mark a point that the curve leaves out, as one charge's electrons are changing their state there or before it, and a dash one that wasn't obtained.", "points": ["-1.19 | -6.35 | 2.665 | (5.236)", "-0.94 | -5.03 | 1.453 | (3.855)", "-0.68 | -3.61 | 0.651 | 2.777", "-0.39 | -2.09 | 0.189 | 1.916", "0.00 | 0.00 | 0.000 | 1.055", "0.20 | 1.07 | 0.038 | 0.719", "0.40 | 2.14 | 0.142 | 0.441", "0.60 | 3.21 | 0.302 | 0.218", "0.80 | 4.28 | 0.516 | 0.062", "1.00 | 5.35 | (0.768) | 0.000", "1.31 | 7.01 | (1.195) | 0.238", "1.47 | 7.88 | – | 0.657", "1.64 | 8.77 | – | 1.475", "1.78 | 9.54 | – | 2.688"]}, "host_crystal": {"primitive_cell_Å": ["6.6346 0.0248 0.0275", "-1.6479 2.8543 0.0000", "1.6985 0.9806 8.6074"], "supercell_matrix": [[-2, -3, 1], [0, 3, -1], [-1, -3, -1]], "nearest_image_Å": 13.2, "means_over_directions_in_r²SCAN": {"optical_permittivity": 4.05, "static_permittivity": 11.9, "mean_longitudinal_optical_phonon_meV": 70}, "masses_of_one_band_and_valley_in_HSE06": {"electron": {"density_of_states": 0.25, "harmonic_mean": 0.25}, "hole": {"density_of_states": 2.1, "harmonic_mean": 1.7}}}, "notes_on_the_results": {"notes_with_values_in_HSE06_unless_they_name_another_method": ["In the search for starts this pair at -2 lay above its separated parts at every Fermi level, so there it isn't bound, and would last only while they can't move.", "In HSE06 the carrier changes its orbital on the defect between the minima. The curves keep to one orbital, so barriers beyond that change are less sure.", "In r²SCAN the carrier moves to other atoms on the way to the valence band, and the curves follow it. Its first orbital might give a lower barrier."]}, "run_times": ["HSE06 relaxation and search for lower electronic states in our DFT code, 3 runs (168 atoms): 23 to 42 s each on one H100.", "HSE06 in our DFT code: both charges' relaxations, the points of both curves, and the searches for lower electronic states (168 atoms): 213 s on one H100.", "HSE06 relaxation of the perfect supercell, and band edges in the primitive cell, in our DFT code (168 atoms): 20 s on one H200.", "HSE06 electron–phonon couplings with the band edges in our DFT code (168 atoms): 166 s on one H100.", "DD-r²SCAN in our DFT code: both charges' relaxations, the points of both curves, and the searches for lower electronic states (168 atoms): 292 s on one H100.", "DD-r²SCAN relaxation of the perfect supercell, and band edges in the primitive cell, in our DFT code (168 atoms): 27 s on one H200.", "HISS in our DFT code: both charges' relaxations, the points of both curves, and the searches for lower electronic states (168 atoms): 285 s on one H100.", "HISS relaxation of the perfect supercell, and band edges in the primitive cell, in our DFT code (168 atoms): 41 s on one H200.", "r²SCAN in our DFT code: both charges' relaxations, the points of both curves, and the searches for lower electronic states (168 atoms): 1,177 s on 32 vCPUs (AMD EPYC 9755).", "r²SCAN relaxation of the perfect supercell, and band edges in the primitive cell, in our DFT code (168 atoms): 18 s on 32 vCPUs (AMD EPYC)."]}